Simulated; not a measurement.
{"fragment": "H2", "formula": "H2", "covered_by": "Cl*, 8 in the cell, or 8.5 a nm²", "face": "NiAl(110)", "about": "Part of a network of reactions for the thermal atomic layer deposition of NiAl on itself. The slab was cut from the crystal at rev-vdW-DF2's lattice (a = 2.881 Å), and is 6.2 Å thick, with its lowest 50% of atoms held and Al and Ni outermost. In rev-vdW-DF2 it had the lowest surface energy of 8 endings of 5 low-index faces that aren't polar, each in its smallest cell, at chemical potentials midway between those of the film's equilibria with its two neighbouring solids. In rev-vdW-DF2's tests of this slab with Cl, CO and an adatom, a finer k-mesh than the energies' moved an energy of adsorption by up to 0.02 eV (1.2%), a wider cell (where the site was the same) by 0.01 eV (1.1%), and more held layers by 0.04 eV (2.9%), where the percentages are of those energies' mean size.", "method": "Plane-wave PAW DFT in our DFT code. rev-vdW-DF2 made the structures and vibrations, from starts that learned potentials proposed, and r²SCAN+rVV10, optB88-vdW and RPBE are single points on those structures. optB88-vdW is close kin to rev-vdW-DF2, so their agreement shows little. RPBE has no dispersion, so it binds large fragments too weakly, to the slab and to each other. A star marks what is adsorbed. Energies are electronic, with no zero-point energy unless they say so. PET-MAD ran with D3 dispersion. The slab is Al32Ni32, with its lowest 32 atoms held, in a cell of 0.94 nm² by 25 Å, with a dipole correction. Its k-mesh is 2×2 shifted for structures and 3×3 for energies, which are extrapolated from a Gaussian smearing of 0.2 eV. Each energy had a search for lower electronic states. rev-vdW-DF2's also tested for a magnet, and the other methods have spin only where it found one. In a bond or a structure the slab's atoms are marked (s) and the layer's (l), and z is from the slab's highest atom under the layer alone. Atoms count as bonded within 1.22 times the sum of their covalent radii plus 0.1 Å, and hollows of different stacking aren't told apart. Wavenumbers are with the slab held still, so by the reduced mass the stretch of a bond to one of its atoms is too low, by up to about half where that atom is much the lighter. The layer is held still too, so the stretch of a heavy atom's bond to one of its light atoms can be several times too low. The layer's copies are spectators, and whatever the equation names is added to them. Every structure has that same count, which stay whole on the slab but are arranged anew, and its energy is taken against the layer alone, as its own search arranged it, which needn't be the lowest way. What is added can squeeze the spectators into the rest of a small cell, which can cost more than on a wide face at this coverage. Only a metal atom that is added, bare or in a complex, may bond to spectators, and not if one of its ligands is their like. Any other bond to one counts as another species, and so as another step. Whether such a layer would form, or last at a process's temperature, isn't tested here.", "the_layer_alone_in_rev-vdW-DF2": {"copies_by_their_bonds": {"Cl to 2 Al and 1 Ni": 8}}, "known_errors": ["Against 9 binding energies of H, O and small molecules on Ru, Rh and Ir, derived from measurements, the mean absolute error was 0.33 eV (29% of the mean size) in rev-vdW-DF2, 0.49 (43%) in r²SCAN+rVV10, 0.33 (29%) in optB88-vdW and 0.29 (25%) in RPBE. In rev-vdW-DF2, all of them were too strong. RPBE's error is mostly that of NH₃ and two alkanes, which it binds too weakly or not at all. In rev-vdW-DF2, 7 differences between them of over 0.2 eV (0.61 on average) were 25% off, and 100% had the right sign. So rev-vdW-DF2 missed our pass mark (0.2 eV and 25%, with differences under 50% off and 85% right in sign). Trends between faces are barely tested. No measured case had a halogen, a precursor or a large ligand, or was on Mo or a compound.", "That check is of clean faces. Among spectators only two values were checked, water's binding among O on Ru and CO's barrier to burning among O on Rh (with 0.44 of a layer, against the measured 0.5), and the mean absolute error was 0.18 eV (20% of the mean size) in rev-vdW-DF2, 0.33 (37%) in r²SCAN+rVV10, 0.18 (21%) in optB88-vdW and 0.27 (30%) in RPBE. These are too few for a pass.", "A lower arrangement may exist. A fragment that is no step's reactant has seldom had such a start.", "Of 161 random states and tops on covered faces, a search twice as long from another seed found one lower by over 0.1 eV for 29 (18%), by 1.12 eV at most, and only a higher one for 25. It found one for 1 of the 2 that had none.", "In 14 random cases with no spin in the narrower cells, VASP's r²SCAN+rVV10 gave the saddles' heights over their two ends within 0.008 eV of this program's on average (1.0% of their mean size), and 0.04 eV at worst."], "search": "The learned potential PET-MAD relaxed 56 starts, and then 32 changes to the lowest. The starts brought the free molecule down onto the layer or into a hole in it, or took its poses from the clean face, so a lower form may lie behind a barrier. Some were set aside, as it left the surface (3 starts). Another learned potential relaxed the lowest again. DFT relaxed 5 of the proposed structures.", "reaction": "H2(g) → H2*", "its_energy_eV": {"covered": {"rev-vdW-DF2": -0.05, "r²SCAN+rVV10": -0.04, "optB88-vdW": -0.06, "RPBE": 0.01, "range": "0.07 eV, of values near zero (0.02 eV without RPBE)", "signs": "too near zero to tell"}, "clean": {"rev-vdW-DF2": -0.04, "r²SCAN+rVV10": -0.04, "optB88-vdW": -0.05, "RPBE": 0.01}}, "rise_from_the_clean_face_eV": {"rev-vdW-DF2": -0.01, "r²SCAN+rVV10": 0.0, "optB88-vdW": -0.01, "RPBE": 0.0, "range": "0.01 eV, of values near zero (0.01 eV without RPBE)", "signs": "too near zero to tell"}, "entrance": {"about": "A rough estimate of what it costs to get through the layer. PET-MAD pressed the molecule through the layer onto the slab and lifted it off in several ways, and DFT relaxed only the highest point of the lowest one or two, with the height of its centre held and springs that keep its bonds from stretching far, which can raise it. A point whose layer then moved by over 0.8 Å is passed over, so the easiest way in may be lower. It lay 2.1 Å from the slab. That is no saddle, it includes any rearranging of the layer, and the factor has no entropy.", "above_the_free_molecule_eV": {"rev-vdW-DF2": 0.78, "r²SCAN+rVV10": 0.79, "optB88-vdW": 0.79, "RPBE": 1.09, "range": "0.31 eV, 36% of their mean size (0.01 eV without RPBE)", "signs": "agree"}, "°C": [200, 300, 400], "log10_Boltzmann_factor": {"rev-vdW-DF2": [-8.3, -6.9, -5.8], "r²SCAN+rVV10": [-8.4, -6.9, -5.9], "optB88-vdW": [-8.4, -6.9, -5.9], "RPBE": [-11.7, -9.6, -8.2], "range": [3.4, 2.7, 2.4], "range_without_RPBE": [0.1, 0.0, 0.1]}}, "in_rev-vdW-DF2": {"bonded": "it lies clear of the slab", "bonded_on_the_clean_face": "no bond to the slab", "bonds_to_the_slab_Å": "none, and the nearest contact is 4.67 Å", "own_bonds_Å": {"H1–H2": 0.75}, "bader_charge_e": -0.0, "bader_charges_e": {"H1": -0.0, "H2": -0.0}, "work_function_eV": {"the_layer_alone": 5.05, "with_it": 5.04}, "wavenumbers_cm-1": "71i 71 112 139 166 4288", "to_the_nearest_spectators_Å": ["H1–Cl(l) 3.16", "H1–Cl(l) 3.44", "H1–Cl(l) 3.63"], "structure_Å": "H1 0.00 0.00 4.35; H2 -0.54 0.15 4.85; Cl(l) 1.67 -0.78 1.79; Cl(l) -1.66 1.58 1.78; Cl(l) -1.71 -1.91 1.79"}, "run_times": ["a search for a fragment's layers with the learned potential PET-MAD (80 atoms): 1,263 s on 16 vCPUs (AMD EPYC).", "anneals by molecular dynamics, and relaxations with a learned potential, and not DFT (72 atoms): 141 s on one shared H100.", "relaxations with a learned potential, and not DFT, 2 runs (72 to 74 atoms): 1 to 2 s each on one shared H100.", "rev-vdW-DF2 relaxation of a slab in our DFT code, 10 runs (72 to 74 atoms): 36 to 385 s each on 16 vCPUs (AMD EPYC, Intel Xeon).", "rev-vdW-DF2 single point on a slab in our DFT code, with a search for lower electronic states, 6 runs (72 to 74 atoms): 16 to 555 s each on 16 vCPUs (AMD EPYC, Intel Xeon).", "a search for a fragment's poses with the learned potential PET-MAD (66 atoms): 73 s on 16 vCPUs (AMD EPYC).", "a search for a fragment's poses among spectators with the learned potential PET-MAD (74 atoms): 293 s on 16 vCPUs (Intel Xeon).", "r²SCAN+rVV10 single point on a slab in our DFT code, with a search for lower electronic states, 4 runs (72 to 74 atoms): 93 to 159 s each on 16 vCPUs (AMD EPYC, Intel Xeon).", "optB88-vdW single point on a slab in our DFT code, with a search for lower electronic states, 4 runs (72 to 74 atoms): 37 to 76 s each on 16 vCPUs (AMD EPYC, Intel Xeon).", "RPBE single point on a slab in our DFT code, with a search for lower electronic states, 4 runs (72 to 74 atoms): 24 to 32 s each on 16 vCPUs (AMD EPYC, Intel Xeon).", "rev-vdW-DF2 force constants of an adsorbate by finite differences in our DFT code (74 atoms): 146 s on 16 vCPUs (AMD EPYC).", "rev-vdW-DF2 relaxation with a molecule's height held in our DFT code, with the learned potential PET-MAD choosing the steps, 2 runs (74 atoms): 53 to 146 s each on 16 vCPUs (AMD EPYC, Intel Xeon)."]}